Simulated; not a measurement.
{"formula": "NbMnNi", "space_group": "Amm2", "property": "relaxed structure and formation energy", "method": {"name": "r²SCAN", "program": "dft", "known_error": "On magnetic metals in our tests, it missed measured formation enthalpies by 0.08 eV per atom and volumes by 2% on average. Its competing phases and elements may have used any of our builds. Put on one zero, their energies agreed within 0.13 meV per atom in nine of ten, but about one magnetic run in fifty ended in another state."}, "notes": ["A learned potential took the relaxation's first steps, and DFT finished it. No distortion of lower symmetry was looked for, except any that an order of spins or orbitals brings, so the crystal may be unstable against one.", "The hull is built from a list of measured and predicted phases of these elements, in the same method. Most of those were relaxed by a learned potential and then loosely by DFT, which in a few left the potential's cell as it was.", "In our tests the cohesive energies of 22 transition metals missed by 0.4 eV per atom on average, and a compound carries its elements' errors in proportion.", "The states at the Fermi level are averaged over about 0.1 eV.", "A label such as Nb1 counts that element's sites, in the structure's order.", "The formation energy is relative to bcc Nb, antiferromagnetic δ-Mn (lower in r²SCAN than its usual form) and ferromagnetic fcc Ni.", "Our list of phases has no other structure of this formula, so none was compared.", "A non-collinear magnetic order, of which none was calculated, may be lower.", "r²SCAN can give a metal moments that are too large, or that the real one lacks, and can choose the wrong order.", "r²SCAN's large moments on Mn made several metals' volumes over 5% too large in our tests."], "caution": "Some of these results are doubtful; see the notes after them.", "structure": {"cell": {"a": 7.948, "b": 4.862, "c": 8.432}, "sites": [["Nb", "4c", 0.1922, 0, 0], ["Nb", "4c", 0.3143, 0, 0.3336], ["Mn", "2a", 0, 0, 0.4921], ["Mn", "2b", 0.5, 0, 0.8226], ["Mn", "4d", 0, 0.2488, 0.2473], ["Ni", "4c", 0.249, 0, 0.6591], ["Ni", "4e", 0.5, 0.2468, 0.0709]], "relaxed_in": "r²SCAN", "before_relaxation": {"source": "a guess, made by putting other elements into another crystal's structure, and relaxing or resizing it with learned potentials", "space_group": "Amm2", "cell": {"a": 7.985, "b": 4.835, "c": 8.334}, "sites": [["Nb", "4c", 0.1847, 0, 0], ["Nb", "4c", 0.3092, 0, 0.3337], ["Mn", "2a", 0, 0, 0.4918], ["Mn", "2b", 0.5, 0, 0.8253], ["Mn", "4d", 0, 0.2438, 0.2489], ["Ni", "4c", 0.2492, 0, 0.6605], ["Ni", "4e", 0.5, 0.2468, 0.0726]]}}, "values": {"formation_energy_eV_per_atom": -0.137, "energy_above_hull_meV_per_atom": 58, "cohesive_energy_eV_per_atom": 4.91, "band_gap_eV": 0.0, "states_at_fermi_level_per_eV_per_atom": 0.9, "unenhanced_sommerfeld_coefficient_mJ_per_K2_per_mol_of_atoms": 2.11, "density_g_per_cm3": 8.42, "volume_Å3_per_atom": 13.58, "magnetic_order": "ferrimagnetic", "kind_of_order_is_decided_in_this_method": true, "net_moment_μB_per_formula_unit": 1.1, "dimensions_of_bonding": 3, "is_polar": true, "nearest_neighbours_Å": {"Mn–Mn": 2.39, "Ni–Ni": 2.4, "Mn–Ni": 2.41, "Nb–Ni": 2.77}, "neighbours": {"Nb1": "5 Ni (2 at 2.79, 2 at 2.81 and 1 at 2.91 Å), 7 Mn (2 at 2.85, 3 at 2.87 and 2 at 2.89 Å) and 4 Nb (2 at 2.97, 1 at 2.98 and 1 at 3.06 Å)", "Nb2": "7 Ni at 2.77 to 2.92 Å, 5 Mn (1 at 2.83, 2 at 2.85 and 2 at 2.87 Å) and 4 Nb (1 at 2.95, 2 at 2.97 and 1 at 2.98 Å)", "Mn1 and Mn3": "4 Mn at 2.39 to 2.47 Å, 2 Ni at 2.43 to 2.44 Å and 6 Nb at 2.83 to 2.89 Å [icosahedron]", "Mn2": "6 Ni (2 at 2.41, 2 at 2.42 and 2 at 2.45 Å) and 6 Nb (4 at 2.85 and 2 at 2.87 Å) [icosahedron]", "Ni1": "4 Mn (1 at 2.42, 1 at 2.43 and 2 at 2.44 Å), 2 Ni at 2.46 Å and 6 Nb at 2.79 to 2.91 Å [icosahedron]", "Ni2": "4 Ni (1 at 2.40 and 3 at 2.46 Å), 2 Mn at 2.41 and 2.45 Å and 6 Nb (2 at 2.77, 2 at 2.79 and 2 at 2.92 Å) [icosahedron]"}, "lowest_mixture_of_other_formulas": [{"formula": "MnNi", "space_group": "Pm-3m", "share_of_atoms": 0.667, "formation_energy_eV_per_atom": -0.292, "structure_is_from": "the Materials Project"}, {"formula": "Nb", "share_of_atoms": 0.333}], "energy_above_that_mixture_meV_per_atom": 58}, "notes_on_the_results": {"notes": ["The relaxed crystal is itself among the listed phases, one built by analogy with a form of NbVNi.", "In its magnetic order, a distortion strains the crystal by up to 0.8% and shifts atoms by up to 0.02 Å, which is averaged out in the structure that is given."]}, "run_times": {"relaxation_and_ground_state": ["The learned potential PET-OMat, first guess at the structure, which DFT may not use (12 atoms): 7 s on 4 vCPUs (Intel Xeon).", "r²SCAN single point (12 atoms, 75 k-points, spin-polarised): 51 s on 4 vCPUs (AMD EPYC).", "r²SCAN single point (12 atoms, 256 k-points, spin-polarised, light settings): 47 s on 16 vCPUs (AMD EPYC).", "r²SCAN relaxation, 8 runs (spin-polarised): from 30 s (12 atoms, 256 k-points, 6 steps) to 67 s (24 atoms, 128 k-points, 7 steps) on 16 vCPUs, summing to 6.4 min.", "r²SCAN single point, 28 runs (spin-polarised): from 10 s (12 atoms, 288 k-points, light settings) to 1.7 min (24 atoms, 144 k-points, light settings) on 16 vCPUs, summing to 14 min.", "r²SCAN single point with band energies (12 atoms, 600 k-points, bands at 424 k-points, spin-polarised): 86 s on 16 vCPUs (AMD EPYC).", "Together these used 6.1 vCPU-hours."]}}